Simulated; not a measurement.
{"formula": "LaMg2PtSn", "space_group": "I4mm", "property": "optical response and colour of a metal", "method": {"name": "r²SCAN", "program": "dft", "known_error": "In our tests on 21 metals, its reflectance near 633 nm missed the measured one by 4 percentage points in the median, but by 19 to 28 in copper, TiN and AuAl₂, and in an earlier test by 38 in VN."}, "notes": ["The spectrum is that of independent particles, without local fields or spin–orbit coupling. The free electrons' damping isn't calculated, but taken as 0.1 eV. The transitions between bands are smeared by 0.1 eV, and their lifetimes, which would smooth peaks and dips, are left out.", "A reflectance is a flat surface's at normal incidence, and the colour is that of its mirror reflection in daylight. They and ε are means over polarisations. The film is free-standing and has that mean ε, and the sunlight is AM1.5G. The sphere is far smaller than the wavelength, and a value for a range is a mean over photon energy.", "r²SCAN misplaces the f levels of La, so the transitions from or to them are unreliable.", "The lowest plasmon is taken as the first energy at which ε₁ rises through zero with an ε₂ under 2, or under 5 if that zero is sharp. The strongest peak of energy loss can lie far higher. Over 8 eV ε₁ often grazes zero, so the plasmon can be many eV wide, and another zero could have counted. Its energy hasn't been tested against measurement."], "structure": {"cell": {"a": 4.412, "c": 12.284}, "sites": [["La", "2a", 0, 0, 0], ["Mg", "4b", 0, 0.5, 0.2388], ["Pt", "2a", 0, 0, 0.6139], ["Sn", "2a", 0, 0, 0.3955]], "relaxed_in": "r²SCAN", "starting_structure": "a calculated one from the Open Quantum Materials Database"}, "values": {"unscreened_plasma_energy_of_free_electrons_eV": 4.3, "least_unscreened_plasma_energy_over_polarisations_eV": 4.05, "polarisation_of_plasmon_and_onset": "along c", "lowest_plasmon_eV": 11.07, "interband_onset_eV": null, "reflectance_percent": {"450 nm": 54, "550 nm": 54, "633 nm": 62, "650 nm": 63}, "permittivity_at_633_nm": {"ε1": -8.3, "ε2": 17}, "interband_ε2": {"0.5 eV": 30, "0.75 eV": 20, "1 eV": 25, "1.25 eV": 24, "1.5 eV": 33, "2 eV": 16, "3 eV": 8.4, "5 eV": 7.1}, "plasmonic_quality_−ε1/ε2_at_633_nm": 0.48, "colour_CIELAB": {"L*": 80, "a*": 5, "b*": 2, "C*": 5}, "sunlight_absorbed_by_an_opaque_piece_percent": 41, "daylight_through_a_10_nm_film_percent": 29, "width_of_hyperbolic_range_eV": 0.0, "absorption_of_a_small_sphere_in_water_um2_per_um3": {"400 to 700 nm": 21, "700 to 1350 nm": 4.7}, "mean_interband_ε2_from_800_to_2500_nm": 25}, "ground_state": {"method": "r²SCAN", "program": "dft", "energy_above_hull_meV_per_atom": 36, "magnetic_order": "none"}, "notes_on_the_results": {"notes": ["The free electrons' plasma energy is 4.30 eV (4.0 across c and 4.8 along c). The plasmon is given for light polarised along c, where the crystal conducts best. That polarisation's ε₁ first rises through zero at 1.03 eV, but with an ε₂ of 23 that is too damped to count as a plasmon. The lowest zero that is sharp, or has little loss, is the plasmon at 11.07 eV.", "Up to 8 eV, the mean ε₂ of the transitions between bands has a local peak of 36 at 1.6 eV. For light polarised along c, the ε₂ of the transitions between bands is already over 1 at 0.3 eV, the lowest energy that is looked at, so no onset is given. A clear window, in which it stays under 1 just above the plasmon, is looked for only where the plasmon lies under 5 eV.", "At 633 nm, depending on the polarisation, it reflects 60% across c and 67% along c, a contrast of 7 points.", "The absorption of a small sphere of it in water has no strong, clear peak between 0.5 and 5 eV, but rises to 69 μm² per μm³ by 5 eV. The sphere's plasmon needs ε₁ near −3.5 and a small ε₂.", "From 0.80 eV to 1.03 eV, ε₁ is negative for one polarisation and positive for another, and that is the widest of several such stretches. But to count as hyperbolic it has to be larger in size than ε₂ in both, and no such range is 0.05 eV wide. Within that stretch it comes nearest at 0.96 eV, where ε is 5.9 + 27i across c and −5.3 + 23i along c."]}, "run_times": {"this_property": ["r²SCAN single point with independent-particle optics (5 atoms, 512 k-points, 84 bands, k·p interpolation between the k-points): 65 s on 4 vCPUs (AMD EPYC)."]}}